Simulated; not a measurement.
{"formula": "Sr2ZnGeN", "space_group": "P2_1/m", "property": "Bader charges", "method": {"name": "r²SCAN, with Bader's analysis of the density", "program": "our DFT code", "known_error": "In our tests on over 100 crystals, our DFT code's and VASP's mean charges of an element differed by 0.01 e in the median, and by about 0.3 e at most, in perchlorates, where our DFT code's match a calculation with all the electrons."}, "notes": ["A Bader charge is not an oxidation state: in a salt it's usually smaller, and in an alloy it also counts how the atoms share the space.", "Our own script averages the atoms' charges, and gives any maximum of the density on a bond between two like atoms of a non-metal or metalloid to those atoms.", "Electrons between the atoms, as in an electride, count as an atom's unless the density has a maximum there."], "caution": "The crystal's structure or ground state is in some doubt; see the notes after the results.", "structure": {"cell": {"a": 7.159, "b": 3.818, "c": 9, "beta": 108.99}, "sites": [["Sr", "2e", 0.1841, 0.25, 0.3726], ["Sr", "2e", 0.1972, 0.25, 0.9689], ["Zn", "2e", 0.5437, 0.25, 0.7543], ["Ge", "2e", 0.6918, 0.25, 0.3018], ["N", "2e", 0.8249, 0.25, 0.8303]], "relaxed_in": "r²SCAN", "starting_structure": "a calculated one from the Alexandria database"}, "values": {"mean_charges_e": {"Sr": 1.41, "Zn": 0.15, "Ge": -1.19, "N": -1.79}, "mean_basin_volumes_Å3": {"Sr": 19.9, "Zn": 19.6, "Ge": 38.2, "N": 18.8}}, "ground_state": {"method": "r²SCAN", "program": "our DFT code", "energy_above_hull_meV_per_atom": 53, "magnetic_order": "ferromagnetic", "kind_of_order_is_decided_in_this_method": false}, "notes_on_the_results": {"notes": ["The remaining notes are on the crystal's structure and ground state.", "The magnetic order is undecided, since a rougher run with opposed spins, which are slight within the atomic spheres, ended near or below parallel spins and wasn't followed up. DFT often gives a metal weak moments that the real one lacks, so this one's may not be real."]}, "run_times": {"this_property": ["Our DFT code, r²SCAN single point with Bader charges (10 atoms, 384 k-points, spin-polarised): 47 s on 16 vCPUs (AMD EPYC)."]}}